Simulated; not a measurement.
{"material": "amorphous SiO₂/largely crystalline HfO₂ with an oxide layer of U", "family": "dipole layers between amorphous silica and largely crystalline hafnia", "design": {"dopant": "U", "codopant": null, "share": 50}, "added_cations_1e14_per_cm2": {"U": 7.26}, "method": "Learned potentials made this structure. NEP89 quenched the two films, and PET-MAD relaxed them, and then, with every mass set to 25 u, melted the middle of the stack at 5000 K, held it at 3200 K for 4.5 ps, cooled it to 1400 K in 9 ps and then to 100 K, and relaxed it. r²SCAN at 500 eV (PAW, Γ point, dipole correction) then relaxed it for up to 12 steps, towards 0.12 eV/Å. Atoms tagged 0 stayed where the potentials put them, and those tagged 2 moved as one body. The undoped stacks' and crystalline oxides' values were calculated beforehand in the DFT code, with the same PAW files. A threshold shift is the vacuum step of a blank, which is the same stack with a layer of HfO₂, less this stack's.", "check_against_measurements": "This method missed its check: for six elements, differences between mean shifts were 0.32 V off, where 0.25 was allowed and predicting no change gives 0.44. That supports a large change's direction, and not its size. The other quantities are unchecked. No measured shift was compared for U.", "limits": "There is no silicon channel, gate metal or fixed charge, and the layer was put at the interface by hand. The potentials have no explicit long-range electrostatics. PET-MAD's energies favour large dipoles more than r²SCAN's do, so it probably exaggerates differences between layers. The slab's free faces can set its gap. The melt's height is fixed by an assumed volume for each oxide, which the added thickness mostly repeats.", "note": "This is one small glass. Its step scatters from glass to glass by 0.6 to 1.2 V, depending on the layer, so only the mean of many is a prediction. A state's shares are as the DFT code divides it among the atoms, and another division would give other shares.", "zero_of_the_shifts": "The blank only adds HfO₂ to HfO₂, which should shift nothing, yet its vacuum step lies 0.26 ± 0.05 V from that of the stack with no layer, for an unknown cause. So the zero of these shifts is unsure by about that much, and those from the blank were mostly more negative than the measured ones.", "threshold_shift_of_all_cells_V": {"mean": -0.264, "standard_error": 0.067, "cells": 119, "mean_from_the_stack_with_no_layer": -0.005}, "r2SCAN": {"vacuum_step_hafnia_less_silica_eV": -0.55, "slab_gap_eV": 1.393, "highest_filled_state_shares": {"O": 0.95, "Si": 0.0, "Hf": 0.05, "U": 0.0}, "lowest_empty_state_shares": {"O": 0.09, "Si": 0.0, "Hf": 0.0, "U": 0.91}, "threshold_shift_V": -1.009, "largest_force_left_eV_per_angstrom": 0.7, "dopants": {"U": {"effective_coordination_number": 4.11, "oxygen_bond_angstrom": 1.984, "share_of_its_oxygens_on_Si": 0.14, "share_of_its_oxygens_on_Hf": 0.28}}, "Si_O_Si_bridges": 46, "oxygens_on_one_Si": 4, "O_O_bonds": 0}, "structure_from_the_learned_potentials": {"cell_angstrom": [10.5, 10.5, 31.0], "elements": "O O Si O O O O Si Si O O Si O O O Si O O Si Si Si O O Si O O O Si O O Si Si O O O O O Si Si O O O Si Si O O Si O O Si O O O O O O O O O Si O Si Si O O O O Si Si O O Si O Hf O Hf O Hf Hf O O Hf Hf O O O O Hf O O O O O O O Hf O Hf O Hf O Hf O O Hf O O Hf O O O Hf O Hf O O O O O Hf O O O Hf O O O O Hf Hf O Hf Hf Hf O O O Hf O O O O O Hf O O U O O U O O U O U U O O O O O O O O O O O O U U U O O O O O", "tags": "01110100010100111001001000001100110001001010111011101010000110101111011111221112112122221122211211111212211122222222111112111212122112122221122211111111111111111111111111111111", "positions_angstrom": [[2.293, 9.936, 7.369], [7.921, 0.602, 10.029], [5.175, 7.638, 12.262], [1.39, 5.806, 12.699], [10.026, 10.475, 7.574], [9.467, 6.794, 12.204], [7.614, 9.796, 6.265], [3.198, 8.731, 6.774], [0.568, 2.601, 8.842], [3.865, 1.255, 12.696], [9.346, 1.275, 5.477], [4.243, 10.416, 11.826], [1.461, 1.271, 8.85], [9.196, 4.045, 5.608], [5.672, 3.063, 12.303], [6.321, 6.534, 9.926], [8.561, 9.203, 12.229], [6.15, 9.936, 8.421], [1.002, 10.329, 8.268], [6.777, 4.004, 11.602], [3.392, 6.002, 7.651], [3.493, 7.612, 7.927], [7.683, 4.65, 12.74], [0.441, 7.893, 5.974], [5.853, 1.203, 6.459], [0.282, 7.858, 7.616], [1.754, 5.787, 7.717], [6.083, 5.442, 6.916], [7.727, 7.273, 10.339], [2.971, 5.007, 15.832], [0.398, 6.431, 8.426], [9.341, 2.633, 6.398], [6.071, 5.141, 10.715], [3.626, 2.911, 10.639], [2.081, 8.043, 5.702], [0.166, 2.857, 7.3], [4.703, 9.292, 6.293], [2.986, 4.168, 9.849], [6.062, 10.117, 6.804], [10.09, 9.16, 5.393], [6.215, 3.316, 18.244], [6.029, 2.026, 8.92], [2.991, 5.494, 12.454], [9.2, 10.286, 6.169], [0.802, 9.454, 9.628], [1.485, 3.796, 9.412], [1.416, 9.6, 11.115], [9.614, 5.577, 7.83], [10.161, 9.114, 14.704], [4.099, 2.777, 12.19], [9.924, 2.333, 9.915], [6.267, 6.156, 8.359], [5.131, 2.205, 16.236], [4.55, 5.86, 6.449], [5.444, 0.311, 10.837], [10.116, 6.56, 5.462], [7.469, 5.895, 6.143], [5.995, 3.833, 6.92], [8.076, 2.392, 7.377], [6.372, 0.566, 9.568], [4.732, 9.136, 12.705], [9.087, 5.544, 6.254], [8.643, 1.872, 10.737], [3.85, 4.76, 8.62], [1.285, 8.141, 11.804], [3.025, 5.432, 10.85], [5.19, 7.51, 10.621], [0.491, 6.757, 11.658], [6.465, 2.39, 7.402], [7.703, 3.165, 10.622], [0.426, 6.426, 10.04], [8.135, 7.692, 11.879], [6.335, 9.837, 21.927], [8.077, 0.677, 21.425], [4.585, 0.484, 23.598], [8.077, 1.746, 25.176], [5.879, 4.678, 14.952], [1.072, 5.929, 21.425], [2.872, 3.296, 20.177], [6.323, 2.897, 25.605], [9.806, 7.094, 21.633], [6.243, 8.606, 20.248], [9.823, 4.332, 24.074], [8.033, 2.847, 15.362], [4.584, 5.734, 23.592], [9.83, 0.456, 25.551], [1.074, 0.49, 23.593], [4.579, 6.994, 25.174], [2.776, 1.842, 21.672], [2.742, 3.034, 18.084], [9.833, 8.147, 25.604], [8.08, 8.462, 23.79], [4.582, 8.461, 23.785], [6.368, 1.822, 21.754], [6.741, 7.342, 12.752], [4.578, 1.746, 25.177], [9.505, 5.23, 14.542], [4.547, 5.989, 21.461], [1.1, 1.973, 19.809], [6.27, 3.279, 20.318], [4.563, 4.607, 20.012], [1.075, 1.747, 25.175], [2.803, 7.118, 21.778], [1.074, 3.214, 23.784], [1.076, 6.997, 25.17], [2.784, 9.816, 21.936], [7.994, 4.741, 17.031], [9.814, 3.286, 20.184], [6.334, 0.456, 25.548], [4.577, 3.208, 23.782], [2.826, 5.704, 25.536], [9.83, 9.584, 24.077], [8.073, 5.74, 23.593], [2.826, 4.327, 24.071], [8.074, 3.213, 23.786], [1.069, 5.737, 23.59], [2.283, 2.415, 15.584], [2.807, 4.593, 21.9], [9.938, 2.566, 18.014], [9.855, 8.509, 20.181], [4.107, 6.579, 12.918], [2.827, 8.144, 25.602], [4.537, 9.836, 20.027], [4.567, 0.735, 21.477], [8.076, 4.606, 19.916], [6.328, 5.704, 25.55], [9.779, 4.556, 21.9], [6.327, 8.146, 25.607], [2.814, 8.526, 20.338], [6.333, 9.58, 24.079], [8.085, 0.489, 23.595], [1.07, 0.669, 21.454], [8.062, 5.927, 21.482], [6.326, 4.331, 24.076], [10.034, 10.484, 17.232], [9.825, 2.898, 25.604], [2.827, 0.455, 25.544], [8.079, 6.994, 25.178], [2.826, 2.896, 25.602], [7.67, 7.153, 15.937], [9.849, 9.801, 21.898], [1.079, 8.464, 23.78], [9.824, 5.706, 25.546], [2.83, 9.58, 24.077], [9.826, 1.846, 21.606], [2.368, 0.291, 17.488], [7.596, 2.362, 17.224], [7.338, 0.515, 17.5], [6.503, 8.257, 18.121], [9.62, 0.061, 13.545], [4.594, 2.114, 20.004], [9.359, 8.047, 17.929], [7.062, 6.367, 17.934], [4.502, 7.369, 19.909], [1.068, 1.511, 17.579], [7.677, 5.084, 14.777], [6.31, 7.116, 21.676], [1.132, 7.337, 19.888], [0.727, 3.086, 12.951], [8.007, 7.202, 19.855], [1.056, 9.807, 19.941], [8.092, 9.733, 20.01], [2.976, 9.972, 10.952], [3.345, 3.988, 13.056], [10.366, 1.394, 14.884], [5.423, 5.683, 17.34], [6.349, 4.591, 21.935], [0.463, 4.102, 16.329], [0.698, 3.541, 14.656], [8.653, 9.13, 16.539], [3.998, 3.62, 16.333], [8.012, 2.088, 19.816], [7.932, 10.146, 15.104], [8.857, 1.538, 12.316], [1.024, 4.494, 19.994], [0.697, 0.122, 12.117]]}, "structure_after_r2SCAN": {"cell_angstrom": [10.5, 10.5, 31.0], "elements": "O O Si O O O O Si Si O O Si O O O Si O O Si Si Si O O Si O O O Si O O Si Si O O O O O Si Si O O O Si Si O O Si O O Si O O O O O O O O O Si O Si Si O O O O Si Si O O Si O Hf O Hf O Hf Hf O O Hf Hf O O O O Hf O O O O O O O Hf O Hf O Hf O Hf O O Hf O O Hf O O O Hf O Hf O O O O O Hf O O O Hf O O O O Hf Hf O Hf Hf Hf O O O Hf O O O O O Hf O O U O O U O O U O U U O O O O O O O O O O O O U U U O O O O O", "tags": "01110100010100111001001000001100110001001010111011101010000110101111011111221112112122221122211211111212211122222222111112111212122112122221122211111111111111111111111111111111", "positions_angstrom": [[2.293, 9.936, 7.369], [7.891, 0.633, 10.01], [5.153, 7.665, 12.246], [1.359, 5.818, 12.688], [10.026, 10.475, 7.574], [9.452, 6.803, 12.208], [7.614, 9.796, 6.265], [3.198, 8.731, 6.774], [0.568, 2.601, 8.842], [3.88, 1.295, 12.716], [9.346, 1.275, 5.477], [4.224, 10.451, 11.854], [1.461, 1.271, 8.85], [9.196, 4.045, 5.608], [5.694, 3.071, 12.301], [6.305, 6.535, 9.928], [8.48, 9.194, 12.195], [6.15, 9.936, 8.421], [1.002, 10.329, 8.268], [6.805, 4.037, 11.647], [3.392, 6.002, 7.651], [3.493, 7.612, 7.927], [7.71, 4.608, 12.833], [0.441, 7.893, 5.974], [5.853, 1.203, 6.459], [0.282, 7.858, 7.616], [1.754, 5.787, 7.717], [6.083, 5.442, 6.916], [7.72, 7.261, 10.324], [2.224, 5.011, 15.374], [0.398, 6.431, 8.426], [9.341, 2.633, 6.398], [6.066, 5.186, 10.79], [3.643, 2.94, 10.649], [2.081, 8.043, 5.702], [0.166, 2.857, 7.3], [4.703, 9.292, 6.293], [2.98, 4.174, 9.851], [6.062, 10.117, 6.804], [10.09, 9.16, 5.393], [5.273, 3.38, 18.135], [6.029, 2.026, 8.92], [2.971, 5.528, 12.428], [9.2, 10.286, 6.169], [0.798, 9.473, 9.639], [1.484, 3.794, 9.41], [1.356, 9.622, 11.15], [9.614, 5.577, 7.83], [9.62, 9.362, 14.993], [4.118, 2.811, 12.202], [9.906, 2.339, 9.89], [6.267, 6.156, 8.359], [4.808, 2.598, 15.892], [4.55, 5.86, 6.449], [5.398, 0.311, 10.817], [10.116, 6.56, 5.462], [7.469, 5.895, 6.143], [5.995, 3.833, 6.92], [8.076, 2.392, 7.377], [6.341, 0.568, 9.565], [4.756, 9.167, 12.705], [9.087, 5.544, 6.254], [8.592, 1.934, 10.67], [3.85, 4.76, 8.62], [1.272, 8.14, 11.798], [2.984, 5.464, 10.825], [5.189, 7.54, 10.606], [0.471, 6.769, 11.642], [6.465, 2.39, 7.402], [7.695, 3.257, 10.574], [0.396, 6.428, 10.035], [8.107, 7.663, 11.862], [5.203, 9.904, 21.92], [6.986, 0.709, 21.42], [3.483, 0.544, 23.587], [6.975, 1.806, 25.166], [5.582, 5.128, 14.765], [-0.024, 6.021, 21.441], [1.821, 3.381, 20.177], [5.221, 2.957, 25.595], [8.667, 7.166, 21.571], [5.124, 8.654, 20.263], [8.721, 4.392, 24.064], [7.411, 3.142, 15.649], [3.482, 5.794, 23.582], [8.728, 0.516, 25.54], [-0.028, 0.55, 23.582], [3.477, 7.054, 25.163], [1.682, 1.919, 21.652], [1.772, 3.242, 18.024], [8.731, 8.207, 25.593], [6.978, 8.522, 23.78], [3.48, 8.521, 23.774], [5.33, 1.892, 21.644], [6.719, 7.308, 12.752], [3.476, 1.806, 25.166], [9.169, 5.572, 14.797], [3.468, 6.023, 21.466], [0.032, 2.055, 19.743], [5.175, 3.351, 20.233], [3.514, 4.659, 19.971], [-0.027, 1.807, 25.165], [1.707, 7.181, 21.8], [-0.028, 3.274, 23.773], [-0.026, 7.057, 25.16], [1.699, 9.893, 21.927], [7.149, 5.193, 17.208], [8.764, 3.419, 20.212], [5.232, 0.516, 25.538], [3.475, 3.268, 23.771], [1.724, 5.764, 25.525], [8.728, 9.644, 24.066], [6.971, 5.8, 23.583], [1.724, 4.387, 24.061], [6.972, 3.273, 23.775], [-0.034, 5.797, 23.58], [2.16, 2.547, 15.27], [1.761, 4.663, 21.882], [8.927, 3.215, 18.101], [8.787, 8.626, 20.143], [4.048, 6.647, 12.884], [1.725, 8.204, 25.591], [3.439, 9.884, 20.016], [3.475, 0.795, 21.459], [6.993, 4.541, 20.02], [5.226, 5.764, 25.539], [8.721, 4.659, 21.916], [5.225, 8.206, 25.596], [1.717, 8.578, 20.351], [5.231, 9.64, 24.069], [6.983, 0.549, 23.584], [-0.014, 0.748, 21.443], [6.961, 5.981, 21.462], [5.224, 4.391, 24.066], [8.659, 11.42, 17.05], [8.723, 2.958, 25.593], [1.725, 0.515, 25.533], [6.977, 7.054, 25.167], [1.724, 2.956, 25.591], [6.954, 7.516, 15.934], [8.753, 9.872, 21.876], [-0.023, 8.524, 23.769], [8.722, 5.766, 25.535], [1.728, 9.64, 24.066], [8.707, 1.903, 21.549], [1.029, 0.59, 17.285], [6.873, 2.348, 17.351], [6.29, 0.435, 17.189], [5.217, 8.297, 18.069], [9.377, 0.118, 13.506], [3.501, 2.159, 19.962], [8.429, 8.724, 17.952], [6.027, 6.626, 17.74], [3.402, 7.404, 19.935], [0.017, 2.04, 17.533], [7.38, 5.335, 14.823], [5.255, 7.183, 21.66], [0.04, 7.4, 19.889], [0.775, 3.171, 12.64], [6.886, 7.186, 19.688], [-0.023, 9.872, 19.962], [6.943, 9.739, 20.046], [2.909, 10.03, 11.045], [3.361, 4.042, 13.022], [10.081, 1.613, 14.67], [4.356, 5.655, 17.108], [5.217, 4.651, 21.906], [-0.035, 3.822, 16.062], [0.577, 3.632, 14.342], [7.769, 9.554, 16.38], [3.471, 3.843, 16.263], [6.967, 2.018, 19.574], [7.371, 10.391, 14.709], [8.752, 1.606, 12.255], [-0.02, 4.574, 20.04], [0.531, 0.06, 12.165]]}, "run_times": ["melt and quench of 2 cells with the learned potential PET-MAD, 64 runs (176 atoms): 2,322 to 5,152 s each on 4 vCPUs (AMD EPYC, Intel Xeon).", "r²SCAN relaxation, 127 runs (176 atoms): 468 to 9,899 s each on 16 vCPUs (AMD EPYC, Intel Xeon).", "HSE06 single point, 4 runs (176 atoms): 691 to 1,403 s each on 16 vCPUs (AMD EPYC, Intel Xeon)."]}